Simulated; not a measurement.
{"property": "core-level binding energies and their shifts (XPS)", "surface": "bare Cu(111)", "species": "SiMeCl3 (trichloro(methyl)silane), after a reaction on the surface. It is split into CH3Cl2Si (bonded to the surface's Cu) and Cl (bonded to the surface's Cu). Within the adsorbate 1 Si–Cl bond opened.", "structure_from": "r²SCAN+rVV10 in our DFT code relaxed it, after a search with a learned potential. That search was for the whole adsorbate and met this product on the way, so other products may lie lower, and the barrier to it wasn't calculated. In that functional it lies at -1.31 eV from the clean slab and the free adsorbate.", "series": ["Core levels of the products of the adsorption of the methylchlorosilanes on bare Cu(111), changing the number of Cl", "Core levels of the products of the adsorption of SiMeCl3 on the close-packed faces of bare metals, changing the metal", "Core levels of the products of the adsorption of SiMeCl3 on the metals, nitrides and oxides that meet in selective deposition, changing the surface"], "slab": "The slab was cut from the bulk crystal, with 4 atomic layers. The lowest 2 are held at the bulk's places. Here its cell has 64 Cu, Si, C, 3 H and 3 Cl in all, on 0.88 nm², which makes 1.14 of the added species per nm².", "definition": "A binding energy is the energy that takes one electron out of that atom's core shell, with the other electrons relaxed and the nuclei held, as in the main line of an X-ray photoelectron spectrum (XPS). It counts from the Fermi level. For a shift from a gas, the clean face's work function is added. A shift is this line less the other, so that a positive one is a higher binding energy. Its initial-state part is the change in the depth of the shell's Kohn–Sham level without a hole, and its final-state part is the rest, which is negative where the hole is better screened. Satellites, multiplets and vibrations are left out.", "method": "Plane-wave PAW DFT in VASP 6.6.1, in r²SCAN, RPBE and PBEsol, all on that one structure, with a cutoff of 450 eV, real-space projectors, Gaussian smearing of 0.15 eV, a shifted 4×4 mesh, and the Coulomb kernel cut off across the vacuum. The PAW files are Cu, Si_GW, C, H and Cl_GW. Each energy is the difference of two self-consistent total energies, with and without the hole (ΔSCF). The hole is spherical and has no spin, and the rest of the core is frozen. The runs have no spin. The electron goes to the Fermi level. Our own classical correction, for a charge and its mirror image with the calculated dipole, takes out the repulsion of the hole's periodic images. Charges are Bader's, from critic2, and count the hole's own. They're only a rough guide to a shift, since a hole makes its atom's basin swell, and the border between two atoms of one element moves easily. So a species' gain of Bader electrons overstates what the hole draws from the slab, most of all where its atom is bonded to the surface. A bond here is a distance within about 0.4 Å of the sum of two covalent radii. For H that is 0.3 Å, so a line's fragment may be named without an H that bridges to the surface.", "scale": "The calculation gives only differences, so each functional is made to match one measured line of each element, which no shift depends on: Si 2p3/2 at 107.1 eV in SiH4 gas (our estimate from the 107.3 eV that Ozaki et al., 2016 give for Si 2p, which we take for the doublet's centre); Cl 2p3/2 at 207.39 eV in HCl gas (as given by Beach, 1985); C 1s at 290.84 eV in CH4 gas (as given by Wang and Chong, 2025); Cu 2p3/2 at 932.7 eV from the Fermi level in copper (as given by the X-Ray Data Booklet).", "known_errors": "Our lab check was on faces of metals, clean and with atoms or small molecules. r²SCAN missed 19 measured shifts of the substrate's own top atoms by 0.07 eV on average, or 20% of their mean size (RPBE by 0.06 eV and PBEsol by 0.06 eV), and by 0.1 at most, and had the right sign in 15 of the 15 of 0.2 eV or more. It missed 34 binding energies by 0.20 eV on average, or 0.05% (RPBE by 0.26 eV and PBEsol by 0.27 eV), and by 0.7 at most. In a change of those from one species or surface to another it missed by 0.29 eV, or 23% of the changes' mean size. That met our own marks. It had no case like this one, with such a species on this sort of substrate, so these values' errors may be larger. On the molecules by which we chose the PAW files, r²SCAN's shifts differed on average from those of all-electron PySCF, whose whole core relaxes, by 0.18 eV for Si (7%; 6 molecules; 0.11 eV in the final-state part alone), 0.09 eV for Cl (3%; 7 molecules; 0.03 eV in the final-state part alone), 0.05 eV for C (1%; 10 molecules; 0.03 eV in the final-state part alone) and 0.09 eV for Cu (16%; 3 molecules; 0.10 eV in the final-state part alone). In tests on Al, Cu or Ru, a line moved by 0.02 eV on average and 0.07 at most with the holes twice as far apart, at the same coverage (6 holes, in PBEsol); by 0.01 eV on average and 0.02 at most with a finer k-mesh (6 holes, in PBEsol); by 0.04 eV on average and 0.14 at most with a cutoff of 600 eV and exact projectors (6 holes, in r²SCAN). At the top of a tall species the holes' distance moved one by 0.11 eV. No thicker slab of a metal was tested. No shift of a surface species from a free molecule was checked against measurements, and such a one also has the error of the face's vacuum level. The lines are for this coverage, and include the field of the species in the other cells. In three PBEsol tests outside metals, a quarter of the coverage moved a line by 0.14 to 0.37 eV, or 14 to 27% of the species' change to the vacuum level. A line also depends on its structure: bonds 0.02 Å shorter moved one molecule's Hf 4f by 0.22 eV.", "substrate": {"about": "Its own lines are of a hole in a supercell of 64 atoms of the bulk crystal, at the slab's calculated lattice. The scales' crystals have lattices of their own, so even a pure metal's line can differ a little from the one that sets its scale.", "binding_energy_eV": {"Cu 2p3/2": {"r²SCAN": 932.8, "RPBE": 932.81, "PBEsol": 932.81}}, "clean_face's_work_function_eV": {"r²SCAN": 4.85, "RPBE": 4.61, "PBEsol": 4.92}, "work_function_with_the_species_in_r²SCAN_eV": 4.84}, "lines": [{"line": "Si 2p3/2", "atom": "Si1", "which_is": "Si in CH3Cl2Si, bonded to C and 2 Cl, and to Cu of the surface", "atoms_like_it_with_itself": 1, "bond_lengths_ang": {"C": [1.86], "Cl": [2.1, 2.16], "surface Cu": [2.25]}, "height_over_the_clean_face's_outermost_heavy_atom_ang": 2.2, "binding_energy_eV": {"r²SCAN": 100.87, "RPBE": 100.86, "PBEsol": 100.88}, "shifts": [{"from": "free SiMeCl3's Si bonded to C and 3 Cl", "eV": {"r²SCAN": -3.43, "RPBE": -3.46, "PBEsol": -3.21}, "initial-state_part_in_r²SCAN_eV": -0.61, "final-state_part_in_r²SCAN_eV": -2.82}], "in_r²SCAN": {"bader_charge_without_and_with_the_hole_e": [2.03, 1.26], "species'_gain_of_bader_electrons_with_the_hole": 0.96, "correction_for_the_hole's_images_already_included_eV": -0.02}}, {"line": "Cl 2p3/2", "atom": "Cl2", "which_is": "Cl, bonded to 3 Cu of the surface", "atoms_like_it_with_itself": 1, "bond_lengths_ang": {"surface Cu": [2.36, 2.36, 2.39]}, "height_over_the_clean_face's_outermost_heavy_atom_ang": 1.9, "binding_energy_eV": {"r²SCAN": 198.28, "RPBE": 198.35, "PBEsol": 198.36}, "shifts": [{"from": "free SiMeCl3's Cl bonded to Si", "eV": {"r²SCAN": -3.14, "RPBE": -3.23, "PBEsol": -2.98}, "initial-state_part_in_r²SCAN_eV": 0.12, "final-state_part_in_r²SCAN_eV": -3.26}], "in_r²SCAN": {"bader_charge_without_and_with_the_hole_e": [-0.54, -0.03], "species'_gain_of_bader_electrons_with_the_hole": 0.55, "correction_for_the_hole's_images_already_included_eV": -0.01}}, {"line": "C 1s", "atom": "C3", "which_is": "C in CH3Cl2Si, bonded to 3 H and Si", "atoms_like_it_with_itself": 1, "bond_lengths_ang": {"H": [1.09, 1.09, 1.09], "Si": [1.86]}, "height_over_the_clean_face's_outermost_heavy_atom_ang": 3.3, "binding_energy_eV": {"r²SCAN": 283.84, "RPBE": 283.9, "PBEsol": 283.85}, "shifts": [{"from": "free SiMeCl3's C bonded to 3 H and Si", "eV": {"r²SCAN": -2.2, "RPBE": -2.33, "PBEsol": -2.16}, "initial-state_part_in_r²SCAN_eV": -0.14, "final-state_part_in_r²SCAN_eV": -2.06}], "in_r²SCAN": {"bader_charge_without_and_with_the_hole_e": [-0.78, -1.42], "species'_gain_of_bader_electrons_with_the_hole": 0.61, "correction_for_the_hole's_images_already_included_eV": -0.13}}, {"line": "Cl 2p3/2", "atom": "Cl4", "which_is": "Cl in CH3Cl2Si, bonded to Si, and to Cu of the surface", "atoms_like_it_with_itself": 1, "bond_lengths_ang": {"Si": [2.16], "surface Cu": [2.54]}, "height_over_the_clean_face's_outermost_heavy_atom_ang": 2.6, "binding_energy_eV": {"r²SCAN": 198.99, "RPBE": 199.0, "PBEsol": 198.97}, "shifts": [{"from": "free SiMeCl3's Cl bonded to Si", "eV": {"r²SCAN": -2.44, "RPBE": -2.58, "PBEsol": -2.38}, "initial-state_part_in_r²SCAN_eV": 0.3, "final-state_part_in_r²SCAN_eV": -2.74}], "in_r²SCAN": {"bader_charge_without_and_with_the_hole_e": [-0.72, -0.08], "species'_gain_of_bader_electrons_with_the_hole": 0.6, "correction_for_the_hole's_images_already_included_eV": -0.04}}, {"line": "Cl 2p3/2", "atom": "Cl5", "which_is": "Cl in CH3Cl2Si, bonded to Si", "atoms_like_it_with_itself": 1, "bond_lengths_ang": {"Si": [2.1]}, "height_over_the_clean_face's_outermost_heavy_atom_ang": 3.0, "binding_energy_eV": {"r²SCAN": 198.89, "RPBE": 198.9, "PBEsol": 198.86}, "shifts": [{"from": "free SiMeCl3's Cl bonded to Si", "eV": {"r²SCAN": -2.53, "RPBE": -2.67, "PBEsol": -2.48}, "initial-state_part_in_r²SCAN_eV": -0.09, "final-state_part_in_r²SCAN_eV": -2.44}], "in_r²SCAN": {"bader_charge_without_and_with_the_hole_e": [-0.75, -0.06], "species'_gain_of_bader_electrons_with_the_hole": 0.62, "correction_for_the_hole's_images_already_included_eV": -0.07}}, {"line": "Cu 2p3/2", "atom": "Cu6", "which_is": "surface Cu bonded to 9 Cu, and to Cl of the species", "atoms_like_it_with_itself": 4, "bond_lengths_ang": {"Cu": "2.49 to 2.59", "species Cl": [2.36]}, "height_over_the_clean_face's_outermost_heavy_atom_ang": 0.0, "binding_energy_eV": {"r²SCAN": 932.59, "RPBE": 932.6, "PBEsol": 932.6}, "shifts": [{"from": "the substrate's own line", "eV": {"r²SCAN": -0.21, "RPBE": -0.21, "PBEsol": -0.21}, "initial-state_part_in_r²SCAN_eV": -0.35, "final-state_part_in_r²SCAN_eV": 0.14}], "in_r²SCAN": {"bader_charge_without_and_with_the_hole_e": [0.14, 0.63], "correction_for_the_hole's_images_already_included_eV": 0.0}}, {"line": "Cu 2p3/2", "atom": "Cu7", "which_is": "surface Cu bonded to 9 Cu, and to Si of the species", "atoms_like_it_with_itself": 1, "bond_lengths_ang": {"Cu": "2.48 to 2.55", "species Si": [2.25]}, "height_over_the_clean_face's_outermost_heavy_atom_ang": 0.0, "binding_energy_eV": {"r²SCAN": 933.24, "RPBE": 933.24, "PBEsol": 933.24}, "shifts": [{"from": "the substrate's own line", "eV": {"r²SCAN": 0.44, "RPBE": 0.43, "PBEsol": 0.42}, "initial-state_part_in_r²SCAN_eV": 0.63, "final-state_part_in_r²SCAN_eV": -0.19}], "in_r²SCAN": {"bader_charge_without_and_with_the_hole_e": [-0.22, 0.32], "correction_for_the_hole's_images_already_included_eV": 0.0}}], "agreement_of_the_functionals": {"shifts_whose_sign_they_agree_on": 7, "shifts_whose_sign_they_disagree_on": 0, "their_mean_span": "0.15 eV, or 7% of the shifts' mean size"}, "clean_face's_top_atoms'_binding_energies_in_r²SCAN_eV": ["Cu bonded to 9 Cu, 0.0 Å deep: 932.48", "Cu bonded to 12 Cu, 2.0 Å deep: 932.77"], "structure": {"about": "In Å, with z along the outward normal. The atoms with lines are numbered, and the rest of the species and the slab's nearest atoms follow.", "cell_ang": [[10.07, 0.0, 0.0], [-5.035, 8.721, 0.0], [0.0, 0.0, 21.0]], "atoms": ["Si1 0.00 0.00 0.00", "Cl2 3.56 -4.13 -0.29", "C3 -1.45 0.24 1.14", "Cl4 1.21 1.73 0.44", "Cl5 1.13 -1.57 0.83", "Cu6 4.85 -4.81 -2.15", "Cu7 -0.24 -0.44 -2.19", "H -1.12 0.32 2.18", "H -2.13 -0.61 1.04", "H -1.99 1.15 0.86", "Cu 2.27 -4.83 -2.13", "Cu 3.57 -2.60 -2.13", "Cu -1.50 1.70 -2.20", "Cu -0.21 -1.90 -4.21", "Cu -1.47 0.27 -4.24", "Cu 4.83 -6.27 -4.17", "Cu 6.07 -4.09 -4.20", "Cu 1.05 0.28 -4.21", "Cu 7.36 -4.80 -2.19", "Cu -2.75 -0.45 -2.19", "Cu 1.01 -2.62 -2.17", "Cu 1.06 1.73 -2.09", "Cu 3.57 -4.09 -4.20", "Cu -1.49 -2.63 -2.18", "Cu 6.11 -2.61 -2.20", "Cu 2.31 -0.45 -2.19", "Cu 7.35 -1.90 -4.22", "Cu 7.33 -6.28 -4.19", "Cu 8.62 -6.99 -2.18", "Cu 4.81 -1.92 -4.19", "Cu 2.31 -1.92 -4.19", "Cu -2.72 2.46 -4.19"]}, "run_times": ["the ground state of a slab in VASP, in PBEsol and then RPBE and then r²SCAN (72 atoms): 2,415 s on 16 vCPUs (AMD EPYC).", "a core hole of a slab in VASP, in PBEsol and then RPBE and then r²SCAN, 7 runs (72 atoms): 1,624 to 3,699 s each on 16 vCPUs (AMD EPYC, Intel Xeon)."]}